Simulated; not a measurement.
{"formula": "BiCu3S4", "space_group": "Pmn2_1", "property": "Bader charges", "method": {"name": "r²SCAN, with Bader's analysis of the density", "program": "our DFT code", "known_error": "In our tests on over 100 crystals, our DFT code's and VASP's mean charges of an element differed by 0.01 e in the median, and by about 0.3 e at most, in perchlorates, where our DFT code's match a calculation with all the electrons."}, "notes": ["A Bader charge is not an oxidation state: in a salt it's usually smaller, and in an alloy it also counts how the atoms share the space.", "Our own script averages the atoms' charges, and gives any maximum of the density on a bond between two like atoms of a non-metal or metalloid to those atoms.", "Electrons between the atoms, as in an electride, count as an atom's unless the density has a maximum there.", "The values leave out spin–orbit coupling."], "values": {"mean_charges_e": {"Bi": 1.27, "Cu": 0.6, "S": -0.77}, "mean_basin_volumes_Å3": {"Bi": 25.1, "Cu": 13.4, "S": 24.0}}, "structure": {"cell": {"a": 7.644, "b": 6.555, "c": 6.437}, "sites": [["Bi", "2a", 0, 0.1666, 0], ["Cu", "2a", 0, 0.8214, 0.4973], ["Cu", "4b", 0.2491, 0.3328, 0.4927], ["S", "2a", 0, 0.1569, 0.4238], ["S", "2a", 0, 0.7917, 0.8474], ["S", "4b", 0.2228, 0.6477, 0.3432]], "relaxed_in": "r²SCAN", "starting_structure": "a calculated one from the Alexandria database"}, "ground_state": {"method": "r²SCAN", "program": "our DFT code", "energy_above_hull_meV_per_atom": 39, "magnetic_order": "none"}, "run_times": {"this_property": ["Our DFT code, r²SCAN single point with Bader charges (16 atoms, 300 k-points): 41 s on 16 vCPUs (Intel Xeon)."]}}